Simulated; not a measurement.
{"formula": "HfPtGa", "space_group": "P-62c", "property": "optical response and colour of a metal", "method": {"name": "r²SCAN", "program": "dft", "known_error": "In our tests on 21 metals, its reflectance near 633 nm missed the measured one by 4 percentage points in the median, but by 19 to 28 in copper, TiN and AuAl₂, and in an earlier test by 38 in VN."}, "notes": ["The spectrum is that of independent particles, without local fields or spin–orbit coupling. The free electrons' damping isn't calculated, but taken as 0.1 eV. The transitions between bands are smeared by 0.1 eV, and their lifetimes, which would smooth peaks and dips, are left out.", "A reflectance is a flat surface's at normal incidence, and the colour is that of its mirror reflection in daylight. They and ε are means over polarisations. The film is free-standing and has that mean ε, and the sunlight is AM1.5G. The sphere is far smaller than the wavelength, and a value for a range is a mean over photon energy.", "The lowest plasmon is taken as the first energy at which ε₁ rises through zero with an ε₂ under 2, or under 5 if that zero is sharp. The strongest peak of energy loss can lie far higher. Over 8 eV ε₁ often grazes zero, so the plasmon can be many eV wide, and another zero could have counted. Its energy hasn't been tested against measurement."], "structure": {"cell": {"a": 7.125, "c": 7.042}, "sites": [["Hf", "6h", 0.0235, 0.4085, 0.25], ["Pt", "2b", 0, 0, 0.25], ["Pt", "4f", "1/3", "2/3", 0.5328], ["Ga", "6g", 0.7323, 0, 0]], "relaxed_in": "r²SCAN", "starting_structure": "a calculated one from the Materials Project"}, "values": {"unscreened_plasma_energy_of_free_electrons_eV": 1.83, "least_unscreened_plasma_energy_over_polarisations_eV": 1.05, "polarisation_of_plasmon_and_onset": "along c", "lowest_plasmon_eV": 17.39, "interband_onset_eV": null, "reflectance_percent": {"450 nm": 53, "550 nm": 53, "633 nm": 53, "650 nm": 52}, "permittivity_at_633_nm": {"ε1": 14, "ε2": 25}, "interband_ε2": {"0.5 eV": 27, "0.75 eV": 12, "1 eV": 18, "1.25 eV": 24, "1.5 eV": 27, "2 eV": 25, "3 eV": 15, "5 eV": 12}, "colour_CIELAB": {"L*": 78, "a*": 0, "b*": 0, "C*": 0}, "sunlight_absorbed_by_an_opaque_piece_percent": 47, "daylight_through_a_10_nm_film_percent": 17, "width_of_hyperbolic_range_eV": 0.0, "absorption_of_a_small_sphere_in_water_um2_per_um3": {"400 to 700 nm": 11, "700 to 1350 nm": 3.0}, "mean_interband_ε2_from_800_to_2500_nm": 20}, "ground_state": {"method": "r²SCAN", "program": "dft", "energy_above_hull_meV_per_atom": 0, "magnetic_order": "none"}, "notes_on_the_results": {"notes": ["The free electrons' plasma energy is 1.83 eV (1.0 across c and 2.8 along c). The plasmon is given for light polarised along c, where the crystal conducts best. That polarisation's ε₁ first rises through zero at 0.31 eV, but with an ε₂ of 88 that is too damped to count as a plasmon. The lowest zero that is sharp, or has little loss, is the plasmon at 17.39 eV.", "Up to 8 eV, the mean ε₂ of the transitions between bands has a local peak of 27 at 1.5 eV. For light polarised along c, the ε₂ of the transitions between bands is already over 1 at 0.3 eV, the lowest energy that is looked at, so no onset is given. A clear window, in which it stays under 1 just above the plasmon, is looked for only where the plasmon lies under 5 eV.", "The absorption of a small sphere of it in water has no strong, clear peak between 0.5 and 5 eV, but rises to 42 μm² per μm³ by 5 eV. The sphere's plasmon needs ε₁ near −3.5 and a small ε₂.", "From 4.84 eV to 5.35 eV, ε₁ is negative for one polarisation and positive for another, and that is the widest of several such stretches. But to count as hyperbolic it has to be larger in size than ε₂ in both, and no such range is 0.05 eV wide. Within that stretch it comes nearest at 4.93 eV, where ε is 0.60 + 11i across c and −0.73 + 13i along c.", "The remaining notes are on the crystal's structure and ground state.", "Spin–orbit coupling takes the ground state's density of states at the Fermi level from 0.34 to 0.26 per eV per atom."]}, "run_times": {"this_property": ["r²SCAN single point with independent-particle optics (18 atoms, 6×6×6 k-mesh, 152 empty bands): 2.0 h on 16 vCPUs (AMD EPYC)."]}}